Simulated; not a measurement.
{"formula": "NaYRuH6", "space_group": "F-43m", "property": "point defect", "of": {"defect": "H vacancy"}, "method": {"name": "DD-RSH-CAM supercell at one k-point, with the atoms held where r²SCAN left them after a search in PBEsol, and corrected for its size", "program": "VASP 6.6.1, with our DFT code for the band gap and the permittivities, and pydefect 0.10.1 for the correction", "known_error": "Seven anion vacancies' levels were 0.2 eV from measured ones on average."}, "notes": ["Charges from +1 to −1 were calculated, in a supercell of 72 atoms whose images lie 9.9 Å apart. There, at one mean-value k-point, away from Γ, VASP relaxed five defect structures with PBEsol, and then, with r²SCAN, the best at each charge that the defect held. A relaxation stops, often at its first step in the second functional, once it is predicted to gain under 4 meV more in the first or 8 meV in the second, and that gain is counted. One that runs out of steps may have up to 50 meV left. The size correction (after Kumagai and Oba) uses a static permittivity of 11.8.", "VASP then ran DD-RSH-CAM on three of the defect's structures and on the perfect cell, with the atoms held. Those are the states that were stable in r²SCAN or might become so, and the hybrid hasn't tested any other charge. The valence-band top is the perfect cell's highest level, moved by r²SCAN's step from its k-point to the true top, and the gap of 5.1 eV is DD-RSH-CAM's by our DFT code. DD-RSH-CAM's share of exact exchange falls from 100% at short range to 20% at long range, which is the inverse of the crystal's electronic permittivity, and is half way between at 0.4 Å. Where a band edge is made of d levels whose shell isn't full, DD-RSH-CAM's gap can be far too wide: by 1 to 3 eV in the monoxides from MnO to NiO (Liu et al., 2020, J. Phys.: Condens. Matter 32, 015502). In our tests it is 0.7 eV too wide in TiO₂, whose shell is empty, and in LiCoO₂, whose cobalt has no moment, it is 6.5 eV where HSE06 gives 4.2.", "The remaining notes are on the crystal's structure and ground state.", "The gap in r²SCAN is typically 20 to 30% too narrow, by our tests."], "values": {"host_band_gap_eV": 5.07, "stable_charges": [1, 0, -1], "transition_levels": [{"charges": "+1/0", "above_valence_band_eV": 2.59, "below_conduction_band_eV": 2.48}, {"charges": "0/-1", "above_valence_band_eV": 4.05, "below_conduction_band_eV": 1.03}]}, "structure": {"cell": {"a": 6.994}, "sites": [["Na", "4a", 0, 0, 0], ["Y", "4b", 0.5, 0.5, 0.5], ["Ru", "4c", 0.25, 0.25, 0.25], ["H", "24g", 0.0075, 0.25, 0.25]], "relaxed_in": "r²SCAN", "starting_structure": "a calculated one, made by putting other elements into a structure from the Materials Project or the Crystallography Open Database and relaxing it with the learned potential PET-OMat"}, "ground_state": {"method": "r²SCAN", "program": "our DFT code", "energy_above_hull_meV_per_atom": 0, "magnetic_order": "none"}, "notes_on_the_results": {"notes": ["As the Fermi level rises through the gap, the defect's charge goes from +1 to 0, then −1. (+1/0) lies 2.59 eV above the valence-band top and 2.48 eV below the conduction-band bottom. (0/−1) lies 4.05 eV above the valence-band top and 1.03 eV below the conduction-band bottom.", "Counting from the valence-band top, the study from r²SCAN's energies, in HSE06's gap of 3.9 eV, has (+1/0) at 1.86 eV; (0/−1) at 3.24 eV. That puts (+1/0) 2.08 eV and (0/−1) 0.71 eV below HSE06's conduction-band bottom.", "At a charge of +1, its nearest Ru (at first 1.70 Å away) moves about 0.1 Å inwards. At a charge of 0, with one unpaired electron and 60% of the atoms' spin on one Ru, its nearest Ru (at first 1.70 Å away) moves by under 0.05 Å on average. At a charge of −1, its nearest Ru (at first 1.70 Å away) moves about 0.05 Å outwards."]}, "run_times": {"this_property": ["Our DFT code, r²SCAN DFPT permittivity and Born charges with their ground state (9 atoms, 6×6×6 k-mesh, further k-points of its own for the field's response): 5 s on 4 vCPUs (AMD EPYC).", "Our DFT code, RPA@r²SCAN dielectric matrix at one q-point with its ground state (9 atoms, 2×2×2 k-mesh, 768 empty bands, 150 eV screening cutoff): 12 s on 4 vCPUs (Intel Xeon).", "Our DFT code, DD-RSH-CAM single point (9 atoms, 5×5×5 k-mesh): 11 s on 16 vCPUs (Intel Xeon).", "Our DFT code, DD-RSH-CAM's screened stand-in single point with band energies (9 atoms, 5×5×5 k-mesh, bands at 3 k-points): 27 s on 16 vCPUs (Intel Xeon).", "Our DFT code, r²SCAN single point (9 atoms, 5×5×5 k-mesh): 5 s on 4 vCPUs (Intel Xeon).", "Our DFT code, HSE06 single point with band energies (9 atoms, 5×5×5 k-mesh, bands at 3 k-points): 11 s on 16 vCPUs (Intel Xeon).", "Our DFT code, r²SCAN single point with band energies (9 atoms, 6×6×6 k-mesh, bands at 4 k-points): 8 s on 4 vCPUs (Intel Xeon).", "Our DFT code, r²SCAN DFPT Γ-point phonons, permittivity and Born charges with their ground state (9 atoms, 6×6×6 k-mesh, further k-points of its own for the field's response): 20 s on 16 vCPUs (Intel Xeon).", "pydefect, finite-size charge corrections, 6 runs: 2 to 3 s each on 4 vCPUs (AMD EPYC), summing to 14 s.", "Its runs, timed or not, include those on the perfect crystal, and the semilocal search for the defect's structures."]}}